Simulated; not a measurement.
{"formula": "Ta4NbRh5", "space_group": "P4/mmm", "property": "plasma frequency and Fermi velocity", "method": {"name": "r²SCAN", "program": "The DFT code and BoltzTraP2 26.3.1", "known_error": "In our tests on 28 metals, its plasma frequencies missed the measured ones by 13% in the median and were mostly too high, most of all in the magnets Fe and FeSn, at 1.7 and 2.6 times the measured."}, "notes": ["BoltzTraP2 interpolated the bands from 364 irreducible k-points. The sums over the Fermi surface are at 300 K, without spin–orbit coupling. The plasma frequency is Drude's, unscreened. All electrons are taken to have one mean free path λ, which isn't calculated. Correlations that make electrons heavier are left out."], "values": {"plasma_frequency_eV": 6.91, "rms_fermi_velocity_1e5_m_per_s": 6.32, "resistivity_times_mean_free_path_1e-16_ohm_m2": 6.82, "lowest_plasma_frequency_eV": 6.62, "highest_plasma_frequency_eV": 7.06, "resistivity_times_mean_free_path_along_best_axis_1e-16_ohm_m2": 6.28, "resistivity_times_mean_free_path_along_worst_axis_1e-16_ohm_m2": 8.24}, "structure": {"cell": {"a": 2.857, "c": 19.133}, "sites": [["Ta", "2g", 0, 0, 0.2002], ["Ta", "2g", 0, 0, 0.4001], ["Nb", "1a", 0, 0, 0], ["Rh", "1d", 0.5, 0.5, 0.5], ["Rh", "2h", 0.5, 0.5, 0.1016], ["Rh", "2h", 0.5, 0.5, 0.3002]], "relaxed_in": "r²SCAN", "starting_structure": "a calculated one from the Alexandria database"}, "ground_state": {"method": "r²SCAN", "program": "dft", "energy_above_hull_meV_per_atom": 27, "magnetic_order": "none"}, "notes_on_the_results": {"notes": ["The plasma frequency is 7.06 eV in the ab plane and 6.62 along c, with a root mean square of 6.91. On their own k-mesh, these sums have 0.72 states per eV and atom at the Fermi level.", "The resistivity times λ is 6.28 × 10⁻¹⁶ Ω m² in the ab plane and 8.24 along c, with a harmonic mean of 6.82."]}, "run_times": {"this_property": ["r²SCAN single point with band energies (10 atoms, 288 k-points, bands at 70 k-points): 22 s on 4 vCPUs (AMD EPYC).", "r²SCAN single point with band energies, 4 runs (10 atoms, 288 k-points): from 10 s (bands at 155 k-points) to 20 s (bands at 320 k-points) on 16 vCPUs (AMD EPYC), summing to 60 s.", "BoltzTraP2, band interpolation and Boltzmann transport, 3 runs (10 atoms, 15 bands): from 25 s (70 irreducible k-points) to 37 s (364 irreducible k-points) on 4 vCPUs (AMD EPYC), summing to 93 s.", "Together these used 24 vCPU-minutes."]}}